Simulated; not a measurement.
{"property": "segregation of a dopant, solute or vacancy to a planar fault", "host": "Ir", "host_structure": "fcc", "fault": "intrinsic stacking fault on (1 1 1)", "guest": "Ti on a site of Ir", "series": ["Guests on sites of Ir at the intrinsic stacking fault on (1 1 1) in fcc Ir"], "definition": "A segregation energy is that of the cell with the guest at a site, less that with it at the reference, 12.2 Å from the fault's middle. A negative one means that the fault binds the guest.", "method": "r²SCAN, with plane waves and PAW, in a fixed periodic cell of 132 sites, in which the faults lie 24 Å apart and the guest 9.4 Å from its images. The learned potential PET-MAD, which knows no charge, relaxed 15 starts, with the guest or its neighbours pushed off each site. r²SCAN relaxed every atom, from each ideal site, keeping each start's symmetry. The plane waves faded out smoothly about a cutoff of 570 eV, with Gaussian smearing of 0.2 eV, and energies are taken to zero width. It was relaxed on 4×4×1 k-points, and its energy is on 7×7×2. The DFT code's search for lower electronic states ran on each final structure, on the coarser mesh, and included magnetic ones. PBEsol and RPBE repeated the main sites as single points on r²SCAN's structures, at 330 and 330 eV. The structures were scaled by 0.996 for PBEsol and 1.011 for RPBE, which brings the pure host to that functional's own volume. There is no spin–orbit coupling, and no vibration or temperature. Neighbours are listed out to 3.32 Å, or to 1.22 times the nearest one's distance if that is more.", "known_errors": "No segregation energy has been checked directly. The changes that they imply in an intrinsic fault's energy missed their check against four measured alloys of Cu and Ag, with 5 to 10% of solute: all fell, as measured, but the median error was 75% (8 mJ/m²), and the three of Cu fell too far. Wider or longer cells, or denser k-meshes, moved the energies of ten substitutional solutes in nonmagnetic elemental metals by 0.005 eV (5%) on average, and at most by 0.02. Larger cells weren't tried in compounds. A search with three times the starts and no symmetry changed one of 13 cases drawn at random, none of them an interstitial, by over 0.01 eV. That was Ni in TiN, by 0.06, which can leave its site in several directions. A metal's expansion is an estimate, corrected by the finer mesh's stress and a guessed stiffness, and can differ by 0.05 Å from its relaxed structure's.", "segregation_energy_on_the_site_nearest_the_fault's_middle_eV": {"r2SCAN": -0.338, "PBEsol": -0.325, "RPBE": -0.296}, "agreement": "The methods agree on the sign. They span 0.042, or 13% of their mean size.", "sites": [{"height_ang": -1.12, "segregation_energy_eV": {"r2SCAN": -0.338, "PBEsol": -0.325, "RPBE": -0.296}, "r2SCAN": {"without_the_guest": {"stacking": "hexagonal", "neighbours_ang": "9 Ir at 2.718, 3 Ir at 2.741", "bader_charge_e": -0.02}, "neighbours_ang": "3 Ir at 2.690, 6 Ir at 2.709, 3 Ir at 2.721", "move_off_the_site_ang": 0.05, "bader_charge_e": 1.61, "segregation_on_the_coarser_mesh_eV": -0.379}}, {"height_ang": -3.34, "segregation_energy_eV": {"r2SCAN": -0.216, "PBEsol": -0.185, "RPBE": -0.176}, "r2SCAN": {"without_the_guest": {"stacking": "cubic", "neighbours_ang": "6 Ir at 2.715, 6 Ir at 2.719", "bader_charge_e": 0.02}, "neighbours_ang": "3 Ir at 2.680, 6 Ir at 2.694, 3 Ir at 2.735", "move_off_the_site_ang": 0.04, "bader_charge_e": 1.62, "segregation_on_the_coarser_mesh_eV": -0.211}}, {"height_ang": -5.55, "segregation_energy_eV": {"r2SCAN": 0.035}, "r2SCAN": {"without_the_guest": {"stacking": "cubic", "neighbours_ang": "3 Ir at 2.713, 9 Ir at 2.720", "bader_charge_e": 0.0}, "neighbours_ang": "6 Ir at 2.698, 6 Ir at 2.705", "move_off_the_site_ang": 0.01, "bader_charge_e": 1.61, "segregation_on_the_coarser_mesh_eV": 0.061}}, {"height_ang": -10.0, "segregation_energy_eV": {"r2SCAN": -0.013}, "r2SCAN": {"without_the_guest": {"stacking": "cubic", "neighbours_ang": "12 Ir at 2.719", "bader_charge_e": 0.0}, "neighbours_ang": "6 Ir at 2.698, 6 Ir at 2.707", "move_off_the_site_ang": 0.0, "bader_charge_e": 1.61, "segregation_on_the_coarser_mesh_eV": 0.005}}, {"height_ang": -12.22, "role": "the reference", "stands_at_eV": 0.0, "r2SCAN": {"without_the_guest": {"stacking": "cubic", "neighbours_ang": "12 Ir at 2.719", "bader_charge_e": 0.0}, "neighbours_ang": "6 Ir at 2.698, 6 Ir at 2.706", "move_off_the_site_ang": 0.0, "bader_charge_e": 1.61}}], "change_in_the_fault's_energy_for_each_percent_of_those_sites_mJ_per_m2": {"about": "It's an estimate for dilute guests spread at random, with no segregation. One part sums the energies on the 6 atomic planes of Ir nearest the fault, and is uncertain by about 2.0, from the reference alone. The other is from the clean fault's energies in the DFT code under biaxial strains of ±2%, as each per cent changes the lattice by +0.008%, taken as alike along all axes.", "r2SCAN": -26.1, "its_parts": {"from_the_sites": -26.0, "from_the_lattice": -0.1}}, "relaxation_volume_at_the_reference_from_the_cell's_pressure_r2SCAN_ang3": 0.4, "clean_fault_r2SCAN": {"energy_mJ_per_m2": 437, "expansion_along_the_normal_ang": 0.01, "volume_for_each_site_ang3": 14.22}, "perfect_crystal_r2SCAN": {"space_group": "Fm-3m (225)", "unstrained_cell_to_which_the_indices_refer": {"a_ang": 3.845, "b_ang": 3.845, "c_ang": 3.845, "alpha": 90.0, "beta": 90.0, "gamma": 90.0}, "bulk_modulus_at_fixed_shape_and_sites_GPa": 377}, "structures_r2SCAN": {"about": "The atoms are those nearest the guest, in Å from it, with z along the fault's normal.", "cell_ang": [[8.157, -4.709, 0.0], [0.0, 9.419, 0.0], [0.0, 0.0, 24.431]], "at_a_height_of_-1.12_ang": ["Ti 0.000 0.000 0.000", "Ir 1.372 0.792 2.173", "Ir 0.000 -1.585 2.173", "Ir -1.372 0.792 2.173", "Ir 1.351 2.348 -0.043", "Ir 2.709 -0.004 -0.043", "Ir -1.358 -2.344 -0.043", "Ir 1.358 -2.344 -0.043", "Ir -2.709 -0.004 -0.043", "Ir -1.351 2.348 -0.043", "Ir 1.348 0.778 -2.232", "Ir 0.000 -1.557 -2.232", "Ir -1.348 0.778 -2.232", "Ir -2.716 -1.568 2.199", "Ir 2.716 -1.568 2.199", "Ir 0.000 3.136 2.199", "Ir -2.711 -1.565 -2.250", "Ir 2.711 -1.565 -2.250", "Ir 0.000 3.130 -2.250", "Ir 0.000 0.000 4.398", "Ir 2.716 3.140 2.199", "Ir 4.078 0.782 2.199", "Ir -1.361 -3.923 2.199", "Ir 1.361 -3.923 2.199", "Ir -4.078 0.782 2.199", "Ir -2.716 3.140 2.199", "Ir -4.077 -2.354 -0.044", "Ir 0.000 4.708 -0.044", "Ir 4.077 -2.354 -0.044", "Ir 2.720 3.135 -2.255"], "at_the_reference": ["Ti 0.000 0.000 0.000", "Ir 1.349 2.336 0.000", "Ir 2.698 0.000 0.000", "Ir -1.349 -2.336 0.000", "Ir 1.349 -2.336 0.000", "Ir -2.698 0.000 0.000", "Ir -1.349 2.336 0.000", "Ir 1.352 0.781 -2.211", "Ir -1.352 -0.781 2.211", "Ir 1.352 -0.781 2.211", "Ir 0.000 -1.562 -2.211", "Ir 0.000 1.562 2.211", "Ir -1.352 0.781 -2.211", "Ir 2.715 1.568 2.213", "Ir -2.715 -1.568 -2.213", "Ir 0.000 -3.135 2.213", "Ir 2.715 -1.568 -2.213", "Ir -2.715 1.568 2.213", "Ir 0.000 3.135 -2.213", "Ir 1.357 0.784 4.437", "Ir -1.357 -0.784 -4.437", "Ir 0.000 -1.567 4.437", "Ir 1.357 -0.784 -4.437", "Ir -1.357 0.784 4.437", "Ir 0.000 1.567 -4.437", "Ir -4.078 -0.788 2.218", "Ir 2.722 3.137 -2.218", "Ir -2.722 -3.137 2.218", "Ir 4.078 0.788 -2.218", "Ir -1.356 -3.926 -2.218"]}, "run_times": ["r²SCAN relaxation of the perfect crystal, in the DFT code (1 atoms): 14 s on 8 vCPUs (AMD EPYC).", "r²SCAN relaxation of a fault, with single points of it and of the perfect crystal, in the DFT code, in which at least one calculation stopped for want of memory (11 atoms): 489 s on 16 vCPUs (AMD EPYC).", "a search of a guest's sites and forms on the learned potential PET-MAD (132 atoms): 56 s on 16 vCPUs (AMD EPYC).", "r²SCAN runs of the wide cell without a guest, in the DFT code, 2 runs (132 atoms): 138 to 470 s each on 16 vCPUs (AMD EPYC, Intel Xeon).", "r²SCAN relaxation and single point of a guest at one site, in the DFT code, 5 runs (132 atoms): 1,822 to 3,124 s each on 16 vCPUs (AMD EPYC, Intel Xeon).", "PBEsol search for the perfect crystal's volume, in the DFT code (1 atoms): 5 s on 8 vCPUs (AMD EPYC).", "PBEsol single points on r²SCAN's structures, in the DFT code, 3 runs (132 atoms): 468 to 1,242 s each on 16 vCPUs (AMD EPYC, Intel Xeon).", "RPBE search for the perfect crystal's volume, in the DFT code (1 atoms): 4 s on 8 vCPUs (AMD EPYC).", "RPBE single points on r²SCAN's structures, in the DFT code, 3 runs (132 atoms): 751 to 1,135 s each on 16 vCPUs (AMD EPYC, Intel Xeon)."]}